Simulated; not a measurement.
{"material": "FeB₄ on AlGaN₂(0001)", "family": "contacts to nitride semiconductors", "design": {"semiconductor": "AlGaN2", "face": "(0001)", "contact": "FeB4"}, "name": "FeB₄ on AlGaN₂(0001)", "semiconductor": "AlGaN2", "semiconductor_face": "(0001)", "contact": "FeB4", "contact_structure": "relaxed from COD 1512396", "contact_space_group": "Pnnm", "spin": "none, so any magnetic order is left out", "terminating_element": null, "segregated_element": null, "method": "Periodic cells of alternating semiconductor and contact, each with two interfaces and its own orientation of the contact, which takes the strain. The learned potential PET-MAD chose each cell's endings and arrangement. Our DFT code then relaxed all but the semiconductor's middle in r²SCAN (PAW, 480 eV). A barrier joins r²SCAN's Fermi level to the bulk's HSE06 band edges through the electrostatic potential in that middle, with spin–orbit coupling in the valence edge. It is the named face's, and the interface energy is the mean of that face's and the opposite one's. The interface energy is against the bulk semiconductor and the strained contact, whose strain energy is the learned potential's, at the chemical potentials given, which are in the middle of any range that is left free, and against the pure element for any added atoms. That with no reservoir has each cell at the potentials that favour it least, of those that the two crystals allow with the difference between the two mixed elements held as given. A relaxation has settled once its forces are under 0.12 eV/Å and the next step promises under 0.03 eV, or once they are under 0.35 eV/Å and two steps have gained under 0.03 eV.", "check_against_measurements": {"summary": "This method failed its comparison with measurements on such contacts. Against published electron barriers of 13 contacts on GaN and AlN, it was 1.16 eV off (root mean square), though studies of n-type and p-type layers differ by more than that among themselves. Within one study, the difference between two contacts was 1.00 eV off, which is worse than the 0.42 eV of predicting none. AlGaN₂, BN, most compounds and interface energies are unchecked. That comparison came before the search was made to favour stoichiometric faces, and a rerun of most of its cases was still worse than predicting none. The calculated gaps of GaN and AlN are 3.15 and 5.61 eV, against a measured 3.43 (Liu et al., MRS Proceedings) and 6.02 (Physical Review B 82, 075208, 2010). So these values are this method's, and aren't known to be a real contact's.", "properties": {}}, "notes": ["with one cell, the barrier is that of the arrangement found, and another search could give a different one", "across this face the ordered alloy is a stack of pure planes, and each face is tried with only three of its four endings, so which parent compound's layer the contact meets, and a surplus of up to a plane, needn't be a preference", "on this polar face the barrier is rough, as the potential's slope in the semiconductor's middle is followed in a straight line to the face", "every interface is clean and at 0 K; the search lets the outer 3 to 4 Å of each crystal mix, which for a reactive metal can take up most or all of the contact, as that may be only 11 Å thick", "the search is short and can miss the lowest arrangement, and the barriers have no image lowering or band bending", "the k-mesh is shifted to leave out the zone's centre, so states at a band's very edge aren't sampled; a negative barrier means that the Fermi level lies in the band, and its size is rough", "VASP supplied the band edges' small steps from the k-mesh to the true extrema, and the spin–orbit shift", "the two mixed elements' chemical potentials differ as the energies of formation of AlN and GaN do, or as nearly as the contact allows", "in choosing the cells, any more or less N than a stoichiometric face has was priced at whichever end of the semiconductor's range of chemical potentials favours it least", "AlGaN₂ is an ordered crystal, which stands for the alloy with equal parts", "the search could add or remove outer atoms, so the element that meets the contact needn't be the one that usually ends this face"], "electron_barrier_eV": 1.54, "hole_barrier_eV": 2.64, "hse06_band_gap_eV": 4.18, "interface_energy_J_per_m2": 1.65, "interface_energy_with_no_reservoir_J_per_m2": 1.78, "values_are": "means over the cells", "cells_without_a_result": 0, "barrier_standard_error_eV": 0.27, "barrier_standard_error_is": "from the 0.27 eV by which such a contact's cells usually scatter", "chemical_potentials_against_the_elements_eV": {"Al": -2.6, "Ga": -0.65, "N": -0.65, "Fe": -0.23, "B": -0.06}, "cells": [{"contact_face": "(100)", "contact_strains_percent": [4.9, 3.8], "area_angstrom2": 34.3, "formula": "Al16B55Fe16Ga20N36", "electron_barrier_eV": 1.54, "hole_barrier_eV": 2.64, "interface_energy_J_per_m2": 1.65, "rough_electron_barrier_at_the_opposite_face_eV": 0.74, "k_mesh": [6, 6, 1], "largest_force_eV_per_angstrom": 0.115, "relaxation_settled": true, "thickest_mixed_layer_angstrom": 0.0, "contact_atoms": 71, "contact_atoms_over_3.6_angstrom_from_the_semiconductors": 50, "structure_from_the_learned_potential": {"lattice_angstrom": [[6.291, 0.0, 0.0], [-3.145, 5.448, 0.0], [-0.001, -1.87, 38.892]], "species": ["B", "B", "B", "B", "B", "B", "B", "B", "Fe", "Fe", "Fe", "B", "B", "B", "B", "B", "B", "B", "N", "N", "N", "N", "Ga", "Ga", "Ga", "Ga", "N", "N", "N", "N", "Al", "Al", "Al", "Al", "N", "N", "N", "N", "Ga", "Ga", "Ga", "Ga", "N", "N", "N", "N", "Al", "Al", "Al", "Al", "N", "N", "N", "N", "Ga", "Ga", "Ga", "Ga", "N", "N", "N", "N", "Al", "Al", "Al", "Al", "N", "N", "N", "N", "Ga", "Ga", "Ga", "Ga", "N", "N", "N", "N", "Al", "Al", "Al", "Al", "N", "N", "N", "N", "Ga", "Ga", "Ga", "Ga", "Fe", "Fe", "Fe", "B", "B", "B", "B", "B", "B", "B", "B", "Fe", "Fe", "B", "B", "B", "B", "B", "B", "B", "B", "Fe", "Fe", "B", "B", "B", "B", "B", "B", "B", "B", "Fe", "Fe", "B", "B", "B", "B", "B", "B", "B", "B", "Fe", "Fe", "B", "B", "B", "B", "B", "B", "B", "B", "Fe", "Fe"], "cartesian_positions_angstrom": [[3.145, 5.13, -15.001], [-0.001, 5.168, -14.963], [-0.003, 3.472, -14.65], [3.144, 3.445, -14.537], [1.594, 2.477, -14.527], [1.526, 0.726, -14.488], [4.762, 0.725, -14.485], [4.695, 2.476, -14.525], [1.496, 4.357, -13.56], [-1.503, 4.359, -13.562], [-0.002, 2.034, -13.225], [4.705, 0.866, -12.707], [1.587, 0.869, -12.708], [3.144, 3.565, -12.661], [-0.001, 0.023, -12.127], [3.147, 0.362, -12.017], [4.527, 2.594, -12.004], [1.762, 2.593, -12.003], [3.145, 5.428, -10.59], [3.146, 0.03, -10.548], [1.584, 2.714, -10.515], [4.706, 2.714, -10.516], [1.571, 4.546, -9.883], [-0.0, 1.799, -9.88], [-1.571, 4.546, -9.884], [3.145, 1.826, -9.778], [1.57, 4.54, -7.933], [-1.57, 4.54, -7.934], [0.0, 1.81, -7.927], [3.146, 1.815, -7.871], [3.145, 5.445, -7.318], [-1.564, 2.727, -7.306], [1.564, 2.727, -7.306], [-0.0, 5.44, -7.303], [-0.001, -0.001, -5.443], [-1.571, 2.726, -5.435], [3.144, -0.003, -5.433], [1.568, 2.726, -5.435], [1.573, 4.541, -4.749], [3.144, 1.817, -4.754], [-1.575, 4.541, -4.749], [-0.001, 1.815, -4.75], [1.573, 4.54, -2.798], [3.145, 1.816, -2.798], [-1.573, 4.54, -2.798], [0.0, 1.816, -2.798], [0.0, 0.0, -2.226], [-1.573, 2.724, -2.226], [3.145, 0.0, -2.226], [1.573, 2.724, -2.226], [0.0, 0.0, -0.334], [-1.573, 2.724, -0.334], [3.145, 0.0, -0.334], [1.573, 2.724, -0.334], [1.573, 4.54, 0.334], [3.145, 1.816, 0.334], [-1.573, 4.54, 0.334], [0.0, 1.816, 0.334], [1.573, 4.54, 2.3], [3.145, 1.816, 2.3], [-1.573, 4.54, 2.3], [0.0, 1.816, 2.3], [0.0, 0.0, 2.872], [-1.573, 2.724, 2.872], [3.145, 0.0, 2.872], [1.573, 2.724, 2.872], [-0.001, 0.003, 4.779], [-1.573, 2.725, 4.78], [3.144, -0.001, 4.773], [1.571, 2.725, 4.78], [1.572, 4.544, 5.416], [3.145, 1.813, 5.411], [-1.573, 4.544, 5.416], [-0.001, 1.818, 5.424], [3.146, 1.81, 7.393], [1.576, 4.544, 7.4], [-1.575, 4.544, 7.401], [0.001, 1.82, 7.434], [4.698, 2.734, 7.931], [1.594, 2.734, 7.93], [3.146, 5.438, 7.952], [0.0, 5.446, 7.95], [-0.001, 5.438, 9.865], [3.143, 5.423, 9.866], [1.622, 2.752, 9.85], [4.664, 2.752, 9.852], [-0.002, 1.853, 10.31], [-1.538, 4.549, 10.554], [1.535, 4.548, 10.557], [3.144, 1.768, 10.571], [-0.0, 0.209, 12.082], [-1.392, 2.486, 12.272], [1.385, 2.485, 12.274], [1.595, 4.434, 12.9], [-1.602, 4.433, 12.9], [3.141, 3.518, 13.083], [4.649, 0.743, 13.133], [1.636, 0.742, 13.136], [-0.002, 3.564, 13.229], [3.142, 1.748, 13.344], [-0.006, 1.791, 13.603], [-0.001, 5.251, 14.324], [3.136, 5.193, 14.418], [3.142, 3.275, 15.135], [-0.004, 3.274, 15.164], [3.142, 1.583, 15.311], [-0.004, 1.551, 15.377], [-1.576, 4.272, 15.488], [1.57, 4.271, 15.49], [1.576, 0.544, 15.773], [4.708, 0.544, 15.776], [4.719, 2.55, 16.553], [1.562, 2.548, 16.552], [-1.57, 4.563, 17.33], [1.562, 4.564, 17.33], [1.577, 0.825, 17.617], [4.706, 0.826, 17.617], [3.144, 3.542, 17.666], [-0.002, 3.54, 17.67], [-0.005, 1.836, 18.0], [3.141, 1.838, 18.002], [3.141, 5.255, 18.747], [-0.004, 5.254, 18.75], [3.141, 3.226, 19.509], [-0.004, 3.226, 19.509], [-0.002, 1.519, 19.833], [3.143, 1.522, 19.839], [-1.574, 4.246, 19.87], [1.57, 4.246, 19.87], [1.574, 0.503, 20.207], [4.71, 0.503, 20.207], [4.724, 2.532, 20.955], [1.56, 2.531, 20.956], [-1.574, 4.564, 21.685], [1.565, 4.565, 21.685], [1.58, 0.821, 22.056], [4.707, 0.821, 22.055], [3.144, 3.542, 22.074], [-0.001, 3.555, 22.106], [-0.003, 1.848, 22.382], [3.143, 1.861, 22.423], [3.141, 5.253, 23.123], [-0.003, 5.299, 23.144]]}, "structure_relaxed_in_r2scan": {"lattice_angstrom": [[6.291, 0.0, 0.0], [-3.145, 5.448, 0.0], [0.002, -1.704, 39.172]], "species": ["B", "B", "B", "B", "B", "B", "B", "B", "Fe", "Fe", "Fe", "B", "B", "B", "B", "B", "B", "B", "N", "N", "N", "N", "Ga", "Ga", "Ga", "Ga", "N", "N", "N", "N", "Al", "Al", "Al", "Al", "N", "N", "N", "N", "Ga", "Ga", "Ga", "Ga", "N", "N", "N", "N", "Al", "Al", "Al", "Al", "N", "N", "N", "N", "Ga", "Ga", "Ga", "Ga", "N", "N", "N", "N", "Al", "Al", "Al", "Al", "N", "N", "N", "N", "Ga", "Ga", "Ga", "Ga", "N", "N", "N", "N", "Al", "Al", "Al", "Al", "N", "N", "N", "N", "Ga", "Ga", "Ga", "Ga", "Fe", "Fe", "Fe", "B", "B", "B", "B", "B", "B", "B", "B", "Fe", "Fe", "B", "B", "B", "B", "B", "B", "B", "B", "Fe", "Fe", "B", "B", "B", "B", "B", "B", "B", "B", "Fe", "Fe", "B", "B", "B", "B", "B", "B", "B", "B", "Fe", "Fe", "B", "B", "B", "B", "B", "B", "B", "B", "Fe", "Fe"], "cartesian_positions_angstrom": [[3.145, 4.831, -14.993], [-0.0, 4.787, -15.023], [-0.001, 3.063, -14.585], [3.146, 3.116, -14.555], [1.571, 2.054, -14.369], [1.602, 0.37, -14.558], [4.69, 0.368, -14.559], [4.719, 2.054, -14.367], [1.516, 4.084, -13.578], [-1.518, 4.086, -13.576], [-0.001, 2.044, -12.883], [4.668, 0.788, -12.827], [1.621, 0.79, -12.827], [3.145, 3.533, -12.589], [-0.0, 0.025, -12.16], [3.145, 0.404, -12.048], [4.559, 2.654, -11.952], [1.733, 2.653, -11.954], [3.146, 5.429, -10.589], [3.145, 0.047, -10.554], [1.598, 2.714, -10.452], [4.693, 2.714, -10.451], [1.566, 4.561, -9.896], [0.0, 1.801, -9.895], [-1.566, 4.561, -9.896], [3.145, 1.817, -9.757], [1.571, 4.543, -7.92], [-1.57, 4.543, -7.919], [0.0, 1.811, -7.91], [3.146, 1.812, -7.835], [3.146, 5.448, -7.326], [-1.562, 2.728, -7.315], [1.562, 2.728, -7.315], [0.0, 5.438, -7.307], [-0.0, -0.001, -5.433], [-1.568, 2.726, -5.425], [3.146, -0.004, -5.423], [1.568, 2.727, -5.425], [1.574, 4.54, -4.754], [3.145, 1.816, -4.762], [-1.574, 4.54, -4.754], [0.0, 1.814, -4.756], [1.573, 4.54, -2.798], [3.145, 1.816, -2.798], [-1.573, 4.54, -2.798], [0.0, 1.816, -2.798], [0.0, 0.0, -2.226], [-1.573, 2.724, -2.226], [3.145, 0.0, -2.226], [1.573, 2.724, -2.226], [0.0, 0.0, -0.334], [-1.573, 2.724, -0.334], [3.145, 0.0, -0.334], [1.573, 2.724, -0.334], [1.573, 4.54, 0.334], [3.145, 1.816, 0.334], [-1.573, 4.54, 0.334], [0.0, 1.816, 0.334], [1.573, 4.54, 2.3], [3.145, 1.816, 2.3], [-1.573, 4.54, 2.3], [0.0, 1.816, 2.3], [0.0, 0.0, 2.872], [-1.573, 2.724, 2.872], [3.145, 0.0, 2.872], [1.573, 2.724, 2.872], [-0.0, -0.003, 4.759], [-1.573, 2.724, 4.766], [3.145, -0.007, 4.76], [1.572, 2.724, 4.766], [1.575, 4.543, 5.434], [3.145, 1.807, 5.421], [-1.575, 4.543, 5.434], [-0.0, 1.809, 5.425], [3.145, 1.797, 7.371], [1.578, 4.546, 7.396], [-1.578, 4.546, 7.397], [-0.0, 1.804, 7.38], [4.711, 2.718, 7.933], [1.58, 2.718, 7.932], [3.145, 5.448, 8.005], [0.0, 5.44, 7.993], [0.0, 5.42, 9.902], [3.146, 5.444, 9.928], [1.594, 2.724, 9.794], [4.696, 2.723, 9.796], [0.0, 1.884, 10.529], [-1.549, 4.491, 10.572], [1.55, 4.491, 10.572], [3.144, 1.794, 10.601], [0.0, 0.07, 12.173], [-1.537, 2.409, 12.564], [1.54, 2.41, 12.565], [1.582, 4.351, 13.098], [-1.579, 4.35, 13.099], [3.147, 3.436, 13.314], [4.675, 0.643, 13.322], [1.617, 0.643, 13.321], [0.001, 3.436, 13.355], [3.146, 1.665, 13.706], [0.001, 1.663, 13.74], [0.002, 5.11, 14.554], [3.147, 5.089, 14.622], [3.146, 3.128, 15.344], [0.001, 3.145, 15.366], [3.147, 1.439, 15.537], [0.002, 1.44, 15.54], [-1.576, 4.138, 15.676], [1.578, 4.138, 15.676], [1.578, 0.414, 15.965], [4.717, 0.415, 15.965], [4.72, 2.423, 16.787], [1.572, 2.423, 16.787], [-1.567, 4.419, 17.544], [1.571, 4.419, 17.544], [1.577, 0.682, 17.806], [4.716, 0.682, 17.805], [3.146, 3.408, 17.898], [0.001, 3.404, 17.901], [0.002, 1.69, 18.2], [3.147, 1.693, 18.201], [3.147, 5.129, 18.972], [0.002, 5.128, 18.97], [3.147, 3.117, 19.75], [0.002, 3.113, 19.75], [0.003, 1.402, 20.048], [3.148, 1.403, 20.044], [-1.568, 4.132, 20.128], [1.574, 4.132, 20.128], [1.578, 0.391, 20.415], [4.716, 0.39, 20.416], [4.718, 2.4, 21.167], [1.576, 2.399, 21.167], [-1.564, 4.423, 21.943], [1.567, 4.423, 21.943], [1.572, 0.69, 22.289], [4.719, 0.691, 22.289], [3.146, 3.401, 22.359], [0.001, 3.399, 22.372], [0.001, 1.702, 22.657], [3.147, 1.708, 22.672], [3.146, 5.14, 23.314], [0.001, 5.161, 23.351]]}}], "notes_on_the_results": {"notes": ["the search could add or remove atoms at the chemical potentials given, as if from a reservoir, and the interface energy includes what that gained; had the two crystals been their only source, with pure elements left over or the alloy's proportions shifted, the same cells would give 1.78 J/m², or less if those elements reacted in turn"]}, "run_times": ["structure search with the learned potential PET-MAD, 2 runs (143 to 208 atoms): 897 to 1,085 s each on 16 vCPUs (AMD EPYC).", "r²SCAN relaxation in our DFT code (143 atoms): 499 s on 16 vCPUs (AMD EPYC).", "r²SCAN single point in our DFT code (143 atoms): 946 s on 16 vCPUs (AMD EPYC)."]}